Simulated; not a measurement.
{"formula": "C7H11ClN2O2S", "space_group": "P-1", "property": "effective masses", "method": {"name": "r²SCAN+rVV10 without spin–orbit coupling or phonons, as the bare bands' conductivity masses, averaged over each edge's carriers at 300 K", "program": "The DFT code and BoltzTraP2 26.3.1"}, "notes": ["A carrier's mass is the harmonic mean over directions.", "The distance to the next band is the least at one k-point, among the states within 0.1 eV of the edge.", "A density-of-states mass gives the effective density of states at 300 K, and can lie under the conductivity mass where a band isn't parabolic.", "Values are capped at 50 mₑ. A heavier mass is only rough, and the interpolation's noise can make it far too light.", "Coordinates of k are in the reciprocal axes of the conventional cell.", "The remaining notes are on the crystal's structure and ground state.", "In a crystal of molecules, the gap in r²SCAN+rVV10 was typically 35 to 45% narrower than by G₀W₀ in our tests."], "structure": {"cell": {"a": 6.583, "b": 8.412, "c": 8.685, "alpha": 80.32, "beta": 86.1, "gamma": 83.79}, "sites": [["C", "2i", 0.067, 0.2976, 0.4458], ["C", "2i", 0.0952, 0.8655, 0.3459], ["C", "2i", 0.1947, 0.4972, 0.1881], ["C", "2i", 0.213, 0.8187, 0.6005], ["C", "2i", 0.2385, 0.0273, 0.1258], ["C", "2i", 0.2397, 0.8914, 0.4442], ["C", "2i", 0.3231, 0.7558, 0.8577], ["H", "2i", 0.0348, 0.547, 0.1848], ["H", "2i", 0.1668, 0.2497, 0.6758], ["H", "2i", 0.1757, 0.7921, 0.913], ["H", "2i", 0.2, 0.0661, 0.0048], ["H", "2i", 0.224, 0.4036, 0.1144], ["H", "2i", 0.2297, 0.1324, 0.1851], ["H", "2i", 0.2981, 0.5907, 0.1509], ["H", "2i", 0.3361, 0.6263, 0.853], ["H", "2i", 0.3673, 0.9607, 0.4037], ["H", "2i", 0.389, 0.9586, 0.1344], ["H", "2i", 0.4474, 0.7864, 0.9197], ["O", "2i", 0.0843, 0.9233, 0.1957], ["O", "2i", 0.3427, 0.8457, 0.7006], ["N", "2i", 0.0581, 0.2271, 0.5978], ["N", "2i", 0.0634, 0.7261, 0.6544], ["S", "2i", 0.2612, 0.4219, 0.3872], ["Cl", "2i", 0.362, 0.3088, 0.8024]], "relaxed_in": "r²SCAN+rVV10", "starting_structure": "a measured one from the Crystallography Open Database"}, "values": {"electron_mass_mₑ": 21, "electron_masses_by_direction_mₑ": {"at 8° from [110]": 10, "at 22° from [1−10]": 27, "at 4° from the normal to the ab plane": "over 50"}, "electron_density_of_states_mass_mₑ": 14, "effective_density_of_conduction_states_at_300_K_per_cm3": 1.3e+21, "conduction_bottom_at": "near k = (−0.29, 0.21, 0.3)", "distance_to_the_next_conduction_band_eV": 0.02, "hole_mass_mₑ": 4.1, "hole_masses_by_direction_mₑ": {"at 7° from [10−1]": 1.8, "at 9° from b": 10, "at 20° from [101]": 16}, "hole_density_of_states_mass_mₑ": 4.6, "effective_density_of_valence_states_at_300_K_per_cm3": 2.4e+20, "valence_top_at": "zone-boundary point k = (0, 0, 0.5)", "distance_to_the_next_valence_band_eV": 0.1}, "ground_state": {"method": "r²SCAN+rVV10", "program": "dft", "energy_above_hull_meV_per_atom": 233, "magnetic_order": "none"}, "notes_on_the_results": {"notes": ["Electrons, whose edge lies at a point near k = (−0.29, 0.21, 0.3): 10.5 mₑ at 8° from [110], 27.0 at 22° from [1−10] and 99 at 4° from the normal to the ab plane, with a harmonic mean of 21.1. Their density-of-states mass, with all bands and valleys, is 13.9 mₑ. At the edge's own wavevector, the next band lies 0.17 eV higher. Among the states within 0.1 eV of the edge, that vertical distance falls to about 0.02 eV."], "on_the_method": {"known_error": "We have no test on crystals of molecules or on bands as narrow as its electrons' and holes', whose masses depend strongly on the functional, and whose real carriers often hop as small polarons."}}, "run_times": {"this_property": ["r²SCAN+rVV10 single point with band energies, 6 runs (48 atoms, 24 k-points): from 7 s (bands at 1 k-point) to 33 s (bands at 320 k-points) on 16 vCPUs (AMD EPYC), summing to 2.3 min.", "BoltzTraP2, band interpolation and Boltzmann transport (48 atoms, 8 bands, 526 irreducible k-points): 7 s on 4 vCPUs (AMD EPYC).", "Together these used 38 vCPU-minutes."]}}